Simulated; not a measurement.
{"fragment": "CH3CH2O", "formula": "C2H5O", "face": "Ir(111)", "about": "Part of a network of reactions for the thermal atomic layer deposition of Ir on itself. The slab was cut from the crystal at rev-vdW-DF2's lattice (a = 3.859 Å), and is 11.1 Å thick, with its lowest 67% of atoms held. In rev-vdW-DF2's tests of this slab with Cl, CO and an adatom, a finer k-mesh than the energies' moved an energy of adsorption by up to 0.02 eV (1.0%), a wider cell (where the site was the same) by 0.05 eV (2.3%), and more held layers by 0.06 eV (2.9%), where the percentages are of those energies' mean size.", "method": "Plane-wave PAW DFT. rev-vdW-DF2 made the structures and vibrations, from starts that learned potentials proposed, and r²SCAN+rVV10, optB88-vdW and RPBE are single points on those structures. optB88-vdW is close kin to rev-vdW-DF2, so their agreement shows little, and RPBE has no dispersion, so it binds large fragments too weakly. A star marks what is adsorbed. Each fragment is alone in its cell on a clean face, where a film that grows is crowded and rough. Energies are electronic, with no zero-point energy unless they say so. The slab is Ir96, with its lowest 64 atoms held, in a cell of 1.03 nm² by 30 Å, with a dipole correction. Its k-mesh is 2×2 shifted for structures and 3×3 shifted for energies, which are extrapolated from a Gaussian smearing of 0.2 eV. Each energy had a search for lower electronic states. rev-vdW-DF2's also tested for a magnet, and the other methods have spin only where it found one. Free molecules and solids were relaxed in rev-vdW-DF2 too, in cells and meshes of their own, and each method has one cutoff for them and the slab. Atoms count as bonded within 1.22 times the sum of their covalent radii plus 0.1 Å, and hollows of different stacking aren't told apart. Wavenumbers are with the slab held still, so by the reduced mass the stretch of a bond to one of its atoms is too low, by up to about half where that atom is much the lighter.", "search": "The learned potential PET-MAD relaxed 112 starts, which were made by docking it at random sites. It then tried 64 changes to the lowest. Another learned potential relaxed 144 more starts. DFT relaxed 5 of the proposed structures.", "known_errors": ["Against 9 binding energies of H, O and small molecules on Ru, Rh and Ir, derived from measurements, the mean absolute error was 0.33 eV (29% of the mean size) in rev-vdW-DF2, 0.49 (43%) in r²SCAN+rVV10, 0.33 (29%) in optB88-vdW and 0.29 (25%) in RPBE. In rev-vdW-DF2, all of them were too strong. RPBE's error is mostly that of NH₃ and two alkanes, which it binds too weakly or not at all. In rev-vdW-DF2, 7 differences between them of over 0.2 eV (0.61 on average) were 25% off, and 100% had the right sign. So rev-vdW-DF2 missed our pass mark (0.2 eV and 25%, with differences under 50% off and 85% right in sign). Trends between faces are barely tested. No measured case had a halogen, a precursor or a large ligand, or was on Mo or a compound.", "A random 75 early fragments were searched again, about three times as hard and from another seed. In rev-vdW-DF2 that found a state over 0.1 eV lower (3% of a mean formation energy) in 6 of them, by at most 0.8 eV. The larger ones among them had had about 50 to 65 starts on PET-MAD, where later ones have 112."], "first_starts_that_became_something_else_on_PET-MAD": {"CH3CHO* + H*": 4, "CH3CO* + 2 H*": 2, "HCHO* + CH3*": 2, "CH3* + HCO* + H*": 1}, "formation_energy_eV": {"reaction": "2 CH4(g) + H2O(g) → CH3CH2O* + 2.5 H2(g)", "rev-vdW-DF2": 1.48, "r²SCAN+rVV10": 1.48, "optB88-vdW": 1.4, "RPBE": 2.64, "range": "1.24 eV, 71% of their mean size (0.08 eV without RPBE)", "signs": "agree"}, "in_rev-vdW-DF2": {"bonded": "O to 3 Ir", "bonds_to_the_slab_Å": {"O8–Ir(s)": [2.17, 2.18, 2.19]}, "own_bonds_Å": {"C1–H2": 1.1, "C1–H3": 1.1, "C1–H4": 1.1, "C1–C5": 1.51, "C5–H6": 1.1, "C5–H7": 1.1, "C5–O8": 1.46}, "bader_charge_e": -0.38, "bader_charges_e": {"C1": 0.02, "H2": 0.02, "H3": 0.02, "H4": 0.02, "C5": 0.44, "H6": 0.04, "H7": 0.04, "O8": -0.96}, "work_function_eV": {"clean": 5.75, "with_it": 4.9}, "d_band_centre_of_the_bonded_atoms_when_clean_eV": -2.13, "largest_move_of_a_slab_atom_Å": 0.06, "wavenumbers_cm-1": "39 73 95 195 230 283 334 494 790 838 978 1070 1118 1244 1322 1357 1423 1428 1444 2938 2943 2984 3014 3016", "poses_and_their_eV_above_it_on_the_structures_mesh": [["O to 3 Ir", 0.0], ["O to 2 Ir", 0.06], ["O to 1 Ir", 0.14]], "structure_Å": "C1 0.00 0.00 3.47; H2 -0.89 0.55 3.12; H3 -0.01 -0.03 4.57; H4 0.90 0.55 3.14; C5 0.00 -1.41 2.93; H6 0.90 -1.98 3.24; H7 -0.90 -1.97 3.22; O8 0.02 -1.40 1.48; Ir(s) 0.03 -3.02 0.02; Ir(s) -1.39 -0.58 0.03; Ir(s) 1.43 -0.58 0.02"}, "run_times": ["a search for a fragment's poses with the learned potential PET-MAD (104 atoms): 699 s on 16 vCPUs (AMD EPYC).", "relaxations with a learned potential, and not DFT (104 atoms): 23 s on one shared H100.", "rev-vdW-DF2 relaxation of a slab, 6 runs (96 to 104 atoms): 58 to 784 s each on 16 vCPUs (AMD EPYC).", "rev-vdW-DF2 single point on a slab, with a search for lower electronic states, 4 runs (96 to 104 atoms): 37 to 1,102 s each on 16 vCPUs (AMD EPYC).", "r²SCAN+rVV10 single point on a slab, with a search for lower electronic states, 2 runs (96 to 104 atoms): 276 to 390 s each on 16 vCPUs (AMD EPYC).", "optB88-vdW single point on a slab, with a search for lower electronic states, 2 runs (96 to 104 atoms): 70 to 113 s each on 16 vCPUs (AMD EPYC).", "RPBE single point on a slab, with a search for lower electronic states, 2 runs (96 to 104 atoms): 52 to 119 s each on 16 vCPUs (AMD EPYC, Intel Xeon).", "rev-vdW-DF2 force constants of an adsorbate by finite differences in the DFT code, 2 runs (104 atoms): 938 to 1,015 s each on 16 vCPUs (AMD EPYC)."]}